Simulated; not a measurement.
{"formula": "SrCu2SiSe4", "space_group": "I222", "property": "spin–orbit splittings at the band edges", "method": {"name": "r²SCAN with spin–orbit coupling", "program": "dft", "known_error": "In our tests on 11 semiconductors with no atom heavier than tellurium, r²SCAN's split-off energies were typically 5% under the measured ones (in Carrier and Wei, arXiv:cond-mat/0403409), while its gaps are usually too narrow, and its spin splittings have had only one test against measurement (Sakano et al., arXiv:1205.3005)."}, "notes": ["The bands, and so the gap, were made self-consistent with spin–orbit coupling, with no atom moved.", "Coordinates of k are in the reciprocal axes of the conventional cell.", "The remaining notes are on the crystal's structure and ground state.", "r²SCAN puts Cu's and Ag's filled d levels too high, so such a compound's gap is typically 0.6 to 1.1 eV too narrow, and can close."], "caution": "Some of these results are doubtful; see the notes after them.", "values": {"r²SCAN_gap_without_the_coupling_eV": 0.65, "r²SCAN_gap_with_the_coupling_eV": 0.65, "valence_top_at": "zone-boundary point k = (0, 0, 1)", "conduction_bottom_at": "zone-boundary point k = (0, 0, 1)", "valence_spin_splitting_meV": 0, "valence_spin_splitting_coefficient_α_eV_Å": 0.08, "conduction_spin_splitting_meV": 0, "conduction_spin_splitting_coefficient_α_eV_Å": 0.06}, "structure": {"cell": {"a": 6.501, "b": 7.235, "c": 8.02}, "sites": [["Sr", "2a", 0, 0, 0], ["Cu", "4j", 0, 0.5, 0.1636], ["Si", "2c", 0, 0, 0.5], ["Se", "8k", 0.2045, 0.1816, 0.6646]], "relaxed_in": "r²SCAN", "starting_structure": "a calculated one, made by putting other elements into a structure from the Materials Project or the Crystallography Open Database and relaxing it with the learned potential PET-OMat"}, "ground_state": {"method": "r²SCAN", "program": "dft", "energy_above_hull_meV_per_atom": 45, "magnetic_order": "none"}, "notes_on_the_results": {"notes": ["r²SCAN's gap with the coupling, 0.65 eV, is well under HSE06's with spin–orbit coupling, 1.31, which can make the spin splittings many times too large.", "Without the coupling, neither edge is a threefold level that lies clear of the other bands, so no split-off energy is given.", "Spins at the valence edge: the band's two branches lie within 1 meV of each other. Near the zone-boundary point k = (0, 0, 1) they part by 2αk, with a linear coefficient α of 0.08 eV Å along [0 1 0] and 0.05 across it. The spins point towards the point or away from it, in a radial pattern, one way where k lies along [1 0 0] and the other way where it lies across that. Their component along any one axis makes up at most 55% of their squared length, with each direction of k weighted by its splitting squared. Rashba's pattern makes up 0% of the spins' squared length, with the same weights.", "Spins at the conduction edge: the band's two branches lie within 1 meV of each other. Near the zone-boundary point k = (0, 0, 1) they part by 2αk, with a linear coefficient α of 0.06 eV Å along [0 0 1] and under 0.05 across it. The spins point towards the point or away from it, in a radial pattern, one way where k lies along [1 0 0] and the other way where it lies across that. Their component along any one axis makes up at most 54% of their squared length, with each direction of k weighted by its splitting squared. Rashba's pattern makes up 0% of the spins' squared length, with the same weights.", "The remaining notes are on the crystal's structure and ground state.", "Another structure of this formula, one from our own calculations in space group Ama2, lies 42 meV per atom below the crystal."]}, "run_times": {"this_property": ["r²SCAN+SOC single point with band energies (8 atoms, 96 k-points, with a search for the band edges over many further k-points): 33 s on 16 vCPUs (AMD EPYC)."]}}